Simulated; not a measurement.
{"guest": "Pd", "face": "Al₃Ti(110)", "about": "Pd in place of Ti, from the face inwards. That bears on whether it gathers at the face of a growing film of Al3Ti, or is buried in it. The face was cut from the crystal with a = 3.83, c = 8.61 Å, with Al outermost.", "method": "Plane-wave PAW DFT in VASP 6.6.1, with its usual datasets at 450 eV. rev-vdW-DF2 made the structures, from the proposals of the learned potential PET-MAD. RPBE, BEEF-vdW and r²SCAN+rVV10 are single points on those, with all lengths scaled to each one's own lattice. The face is an ideal one, in a small cell with no other defect, and energies are electronic unless they say otherwise. The slab is Al42Ti12, 10.8 Å thick with its lowest 18 atoms held, in a cell of 0.70 nm² by 24.3 Å. Its k-mesh is 3×3 for structures and 4×4 shifted for energies, which are extrapolated from a Gaussian smearing of 0.2 eV, and have a dipole correction. The slab's runs have no spin, and each state was tested for a magnet from one start in rev-vdW-DF2. Against rev-vdW-DF2's, lengths are +1.0% in RPBE, +0.1% in BEEF-vdW, -0.4% in r²SCAN+rVV10. The guest is counted from solid Pd, and the atom that it replaces from solid Ti, which needn't be in equilibrium with this compound.", "search": "One Ti atom was replaced in each of 2 of its planes. At each site, PET-MAD relaxed 32 starts up to 1.5 Å off the site, and DFT the lowest one or two that stayed within 2.4 Å of it and left the other atoms on theirs. Any structure in which whole planes of the film had slid was set aside, even if lower, since these values are for the unfaulted film. The guest may be lower between the atoms, on top of the face, or where a neighbour has filled the site, none of which is sought here, and nor is any barrier.", "known_errors": ["Our check against measurements, mostly quoted ones, had only lone atoms in pure metals, with no halogen and only two on a lattice site. It added the interstitials' zero-point energies. For the deepest H's energy against the enthalpy of solution in the bulk, in 14 cases (H), rev-vdW-DF2 was off by a mean 0.11 eV (24% of their mean size), and by 21% in the changes between them, which met our mark. The first figure is 42% in RPBE, 52% in BEEF-vdW and 23% in r²SCAN+rVV10. For the face's state against the deepest, beside the enthalpy of segregation, in 15 cases (C, S, Si and H), rev-vdW-DF2 was off by a mean 0.29 eV (23% of their mean size), and by 56% in the changes between them, which missed our mark. The first figure is 25% in RPBE, 25% in BEEF-vdW and 30% in r²SCAN+rVV10. Those on a lattice site were off by 0.70 eV (50%) and 0.75 eV (79%), against measurements that we had marked beforehand as weak.", "In random samples, the differences between a case's states and tops moved by a mean 0.01 eV (1% of their mean size) and at most 0.10 eV, in 174 cases, with two more k-points each way in rev-vdW-DF2. Lone atoms' formation energies then moved by a mean 0.01 eV (1% of their mean size) and at most 0.14 eV, in 171 cases. The Bader charges' grid wasn't tested.", "Our DFT code, a second code with its own datasets, differed on the energies between states and tops by a mean 0.02 eV (1% of their mean size) and at most 0.14 eV, in 122 cases, and in r²SCAN+rVV10 by a mean 0.02 eV (1% of their mean size) and at most 0.15 eV, in 122 cases. It didn't repeat the formation energies.", "On lattice sites, a larger slab moved those differences in rev-vdW-DF2 by a mean 0.11 eV (13% of their mean size) and at most 0.53 eV, in 18 cases, and the formation energies by a mean 0.09 eV (5% of their mean size) and at most 0.59 eV, in 20 cases.", "Between the atoms, a larger slab moved those differences in rev-vdW-DF2 by a mean 0.08 eV (4% of their mean size) and at most 0.37 eV, in 9 cases, and the formation energies by a mean 0.05 eV (4% of their mean size) and at most 0.20 eV, in 9 cases.", "With three times the starts, on the same potential, 1 of 119 states and 1 of 15 tops were new or over 0.05 eV lower."], "sites": [{"site_under_the_outermost_atoms_Å": 1.3, "the_guest_lies": "in the site", "formation_energy_eV": {"rev-vdW-DF2": 0.11, "RPBE": 0.12, "BEEF-vdW": 0.14, "r²SCAN+rVV10": 0.28, "range": "0.17 eV, 105% of their mean size", "signs": "agree"}, "energy_over_that_at_4.0_Å_eV": {"rev-vdW-DF2": 0.2, "RPBE": 0.24, "BEEF-vdW": 0.19, "r²SCAN+rVV10": 0.24, "range": "0.05 eV, 23% of their mean size", "signs": "agree"}, "in_rev-vdW-DF2": {"move_off_the_site_Å": 0.18, "height_over_the_clean_face's_outermost_atoms_Å": -1.43, "nearest_neighbours_Å": {"Al": [2.55, 2.69, 2.7, 2.85, 2.85, 2.85, 2.86, 3.02, 3.02, 3.02, 3.02]}, "bader_charge_e": -1.66, "largest_move_of_a_film_atom_Å": 0.13, "it_and_its_neighbours_Å": "Pd 0.00 0.00 -1.43; Al 0.01 0.00 -3.98; Al -2.37 -1.25 -1.14; Al 2.37 1.26 -1.14; Al -0.19 -2.57 -2.65; Al -2.23 1.29 -2.65; Al 2.24 -1.28 -2.65; Al 0.20 2.57 -2.65; Al -0.13 -2.60 0.10; Al 2.22 -1.35 0.10; Al 0.13 2.60 0.10; Al -2.22 1.36 0.10"}}, {"site_under_the_outermost_atoms_Å": 4.0, "the_guest_lies": "in the site", "formation_energy_eV": {"rev-vdW-DF2": -0.09, "RPBE": -0.11, "BEEF-vdW": -0.05, "r²SCAN+rVV10": 0.04, "range": "0.15 eV, of values near zero", "signs": "differ"}, "in_rev-vdW-DF2": {"move_off_the_site_Å": 0.04, "height_over_the_clean_face's_outermost_atoms_Å": -3.99, "nearest_neighbours_Å": {"Al": [2.67, 2.67, 2.69, 2.9, 2.92, 2.92, 2.92, 2.92, 2.92, 2.92, 2.93, 2.93]}, "bader_charge_e": -1.57, "largest_move_of_a_film_atom_Å": 0.06, "it_and_its_neighbours_Å": "Pd 0.00 0.00 -3.99; Al -2.36 -1.25 -3.95; Al 2.36 1.25 -3.95; Al 0.01 0.00 -6.68; Al 0.00 0.00 -1.09; Al -2.23 1.28 -2.62; Al -0.19 -2.57 -2.62; Al -0.19 -2.56 -5.38; Al -2.23 1.28 -5.38; Al 2.24 -1.28 -2.62; Al 0.20 2.57 -2.62; Al 2.24 -1.27 -5.38; Al 0.20 2.57 -5.38"}}], "run_times": ["rev-vdW-DF2 single points on a crystal at several volumes in VASP, 3 runs (1 to 4 atoms): 374 to 546 s each on 16 vCPUs (AMD EPYC).", "RPBE single points on a crystal at several volumes in VASP, 3 runs (1 to 4 atoms): 25 to 63 s each on 16 vCPUs (AMD EPYC).", "BEEF-vdW single points on a crystal at several volumes in VASP, 3 runs (1 to 4 atoms): 225 to 553 s each on 16 vCPUs (AMD EPYC, Intel Xeon).", "r²SCAN+rVV10 single points on a crystal at several volumes in VASP, 3 runs (1 to 4 atoms): 84 to 242 s each on 16 vCPUs (AMD EPYC).", "a search with the learned potential PET-MAD, 3 runs (54 atoms): 29 to 56 s each on 16 vCPUs (AMD EPYC, Intel Xeon).", "rev-vdW-DF2 relaxation of a slab in VASP, with the learned potential PET-MAD choosing the steps, 4 runs (54 atoms): 480 to 758 s each on 16 vCPUs (AMD EPYC).", "rev-vdW-DF2 single point on a slab in VASP, with Bader's charges by critic2, 3 runs (54 atoms): 364 to 1,061 s each on 16 vCPUs (AMD EPYC, Intel Xeon).", "RPBE, BEEF-vdW and r²SCAN+rVV10 single points on a slab in VASP, 3 runs (54 atoms): 2,009 to 2,364 s each on 16 vCPUs (AMD EPYC, Intel Xeon).", "rev-vdW-DF2 test for spin in VASP, 3 runs (54 atoms): 908 to 953 s each on 16 vCPUs (AMD EPYC, Intel Xeon)."]}